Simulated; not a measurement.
{"step": "Ir(CH2CHCCH2)* → Ir* + CH2CHCCH2*", "face": "Ir(211)", "about": "Part of a network of reactions for the thermal atomic layer deposition of Ir on itself. The slab was cut from the crystal at rev-vdW-DF2's lattice (a = 3.859 Å), and is 8.5 Å thick, with its lowest 50% of atoms held. It has (111) terraces three atoms wide, between (100) steps. In rev-vdW-DF2's tests of this slab with Cl, CO and an adatom, a finer k-mesh than the energies' moved an energy of adsorption by up to 0.008 eV (0.4%), a wider cell (where the site was the same) by 0.009 eV (0.5%), and more held layers by 0.02 eV (1.2%), where the percentages are of those energies' mean size.", "method": "Plane-wave PAW DFT in our DFT code. rev-vdW-DF2 made the structures and vibrations, from starts that learned potentials proposed, and r²SCAN+rVV10, optB88-vdW and RPBE are single points on those structures. optB88-vdW is close kin to rev-vdW-DF2, so their agreement shows little, and RPBE has no dispersion, so it binds large fragments too weakly. A star marks what is adsorbed. Each fragment is alone in its cell on a clean face, where a film that grows is crowded and rough. Energies are electronic, with no zero-point energy unless they say so. The slab is Ir72, with its lowest 36 atoms held, in a cell of 1.09 nm² by 27.5 Å, with a dipole correction. Its k-mesh is 2×2 shifted for structures and 3×3 shifted for energies, which are extrapolated from a Gaussian smearing of 0.2 eV. Each energy had a search for lower electronic states. rev-vdW-DF2's also tested for a magnet, and the other methods have spin only where it found one. Wavenumbers are with the slab held still, so by the reduced mass the stretch of a bond to one of its atoms is too low, by up to about half where that atom is much the lighter. Reactants and products are each at their lowest found, and apart, from runs that aren't among those timed here. Atoms count as bonded within 1.22 times the sum of their covalent radii plus 0.1 Å, and hollows of different stacking aren't told apart.", "search": "The learned potential PET-MAD began 32 scans, and refined the lowest, which it also tried at 24 other places. Another learned potential climbed from 32 copies of the lowest tops. DFT tried 4 of the lowest paths, and a lower one may exist. Moves between sites and conformers are taken to be faster than the step. One calculator jumped between all these structures, which is the likely cause of any warning on its trajectory's energy.", "known_errors": ["Against 15 barriers of small molecules on Ru, Rh, Ir and NiAl, derived from measurements (three are those of functionals that match molecular beams, one of them RPBE), the mean absolute error was 0.41 eV (46% of the mean size) in rev-vdW-DF2, 0.50 (55%) in r²SCAN+rVV10, 0.35 (39%) in optB88-vdW and 0.16 (18%) in RPBE. On average rev-vdW-DF2 put the 7 from the gas 0.56 eV (77%) too low, the 5 splittings on the surface 0.29 eV (31%) too low and the 3 recombinations 0.28 eV (22%) too high. In rev-vdW-DF2, 29 differences between them of over 0.2 eV (0.87 on average) were 58% off, and 86% had the right sign. So rev-vdW-DF2 missed our pass mark (0.2 eV and 25%, with differences under 50% off and 85% right in sign). RPBE met it. Trends between faces are barely tested. No measured case had a halogen, a precursor or a large ligand, or was on Mo or a silicide.", "In all 26 whole reactions that were checked against tabulated enthalpies (of metal halides, carbonyls and RuO₄), all four methods put the way from the gaseous precursor to the film too far uphill, by a mean 1.6 to 1.9 eV a molecule (47% to 57% of the mean size). Their spread doesn't show this error, and how it's shared among the steps is unknown.", "A random 162 steps were searched again on PET-MAD alone, about three times as hard and from another seed. In rev-vdW-DF2 its top was over 0.1 eV lower (about 14% of a typical barrier) in 24, and that much higher in 11. Only 10 of the lower ones were converged saddles that lead to the products, and those were at most 0.5 eV lower.", "As a test of the program alone, VASP made r²SCAN+rVV10 single points on the same structures for 1099 steps of smaller fragments without spin. Its barriers differed from our DFT code's by a mean 0.004 eV (0.6% of their mean size), and by at most 0.03."], "outcome": "The top is a saddle that was converged on DFT's forces, with a negative curvature along its mode. DFT relaxations from its two sides gave the structures before and after it. Those could stop at 0.05 eV/Å, so either may be a shelf and no true minimum. The saddle's mode hardly changes the reacting Ir–C distance, so it's mainly another motion, such as a turn, a slide or an approach to the slab.", "top_above_the_reactants_eV": {"rev-vdW-DF2": 0.99, "r²SCAN+rVV10": 1.05, "optB88-vdW": 0.91, "RPBE": 1.07, "range": "0.16 eV, 16% of their mean size (0.14 eV without RPBE)"}, "reaction_energy_eV": {"rev-vdW-DF2": 0.05, "r²SCAN+rVV10": 0.06, "optB88-vdW": 0.02, "RPBE": 0.05, "range": "0.04 eV, of values near zero (0.04 eV without RPBE)", "signs": "too near zero to tell"}, "rates": {"about": "By transition-state theory, at kT/h over the highest in free energy of the top and the two sides, with no tunnelling, diffusion or count of equivalent paths. Where two fragments meet, a constant is per site, and is to be multiplied by both coverages. The adsorbate's atoms vibrate harmonically on a rigid slab, with imaginary modes and those under 50 cm⁻¹ raised to that, which understates the entropy of what is loosely bound.", "°C": [200, 300, 400], "forward": {"rev-vdW-DF2_zero_point_change_to_the_top_eV": -0.04, "rev-vdW-DF2_prefactor_over_the_top_at_300_°C_per_s": "1.4e+13", "log10_rate_constant_per_s": {"rev-vdW-DF2": [2.9, 4.7, 6.0], "r²SCAN+rVV10": [2.3, 4.2, 5.6], "optB88-vdW": [3.8, 5.5, 6.7], "RPBE": [2.1, 4.1, 5.5], "range": [1.7, 1.4, 1.2], "range_without_RPBE": [1.5, 1.3, 1.1]}}, "backward": {"rev-vdW-DF2_zero_point_change_to_the_top_eV": -0.07, "rev-vdW-DF2_prefactor_over_the_top_at_300_°C_per_s": "1.0e+13", "log10_rate_constant_per_s": {"rev-vdW-DF2": [3.6, 5.3, 6.5], "r²SCAN+rVV10": [3.1, 4.8, 6.1], "optB88-vdW": [4.2, 5.8, 6.9], "RPBE": [2.8, 4.6, 5.9], "range": [1.4, 1.2, 1.0], "range_without_RPBE": [1.1, 1.0, 0.8]}}}, "in_rev-vdW-DF2": {"apart": {"Ir(CH2CHCCH2)*": "Ir to 5 Ir; C to 1 Ir (×2); C to 2 Ir", "Ir*": "Ir to 5 Ir", "CH2CHCCH2*": "C to 1 Ir (×3); C to 2 Ir"}, "along_the_path": {"before": {"eV_against_the_top_on_the_structures_mesh": -0.6, "parting_Ir1–C8_Å": 2.14, "bonded": "Ir to 5 Ir; C to 1 Ir; C to 2 Ir"}, "top": {"eV_against_the_top_on_the_structures_mesh": 0.0, "parting_Ir1–C8_Å": 2.92, "bonded": "Ir to 5 Ir; C to 1 Ir; C to 2 Ir"}, "after": {"eV_against_the_top_on_the_structures_mesh": -0.18, "parting_Ir1–C8_Å": 3.07, "bonded": "Ir to 5 Ir; C to 1 Ir (×2); C to 2 Ir"}}, "at_the_top": {"bonds_to_the_slab_Å": {"Ir1–Ir(s)": [2.53, 2.6, 2.6, 2.6, 2.69], "C2–Ir(s)": [2.15], "C5–Ir(s)": [2.08, 2.15]}, "own_bonds_Å": {"C2–C5": 1.45, "C5–C6": 1.46, "C6–C8": 1.37}, "bader_charge_e": -0.26, "bader_charges_e": {"Ir1": -0.04, "C2": -0.11, "C5": -0.23, "C6": 0.0, "C8": -0.1}, "work_function_eV": {"clean": 5.53, "with_it": 4.94}, "d_band_centre_of_the_bonded_atoms_when_clean_eV": -2.07, "largest_move_of_a_slab_atom_Å": 0.21, "wavenumbers_cm-1": "126i 101 106 121 152 180 218 262 370 403 476 543 655 739 763 857 886 925 975 1119 1188 1243 1373 1423 1496 2694 2987 2997 3077 3094", "structure_Å": "Ir1 0.00 0.00 0.73; C2 -4.43 0.41 2.13; H3 -4.85 1.13 2.84; H4 -4.73 -0.62 2.29; C5 -3.12 0.69 1.56; C6 -2.54 1.99 1.86; H7 -3.28 2.74 2.18; C8 -1.24 2.41 1.82; H9 -0.38 1.70 1.83; H10 -0.96 3.39 2.21; Ir(s) -1.07 1.01 -1.41; Ir(s) 1.12 -0.76 -1.41; Ir(s) 1.41 1.83 -0.65; Ir(s) -2.44 -0.68 0.15; Ir(s) -0.38 -2.47 0.03; Ir(s) -4.64 0.97 0.06"}}, "run_times": ["a search for a fragment's poses with the learned potential PET-MAD (82 atoms): 761 s on 16 vCPUs (Intel Xeon).", "a search for a step's saddles with the learned potential PET-MAD (82 atoms): 1,514 s on 16 vCPUs (Intel Xeon).", "rev-vdW-DF2 search for a saddle and its ends in our DFT code, with the learned potential PET-MAD choosing the steps, 2 runs (82 atoms): 492 to 3,252 s each on 16 vCPUs (AMD EPYC, Intel Xeon).", "rev-vdW-DF2 relaxation of a slab in our DFT code (72 atoms): 37 s on 16 vCPUs (AMD EPYC).", "rev-vdW-DF2 single point on a slab in our DFT code, with a search for lower electronic states, 3 runs (72 to 82 atoms): 43 to 546 s each on 16 vCPUs (AMD EPYC).", "r²SCAN+rVV10 single point on a slab in our DFT code, with a search for lower electronic states, 2 runs (72 to 82 atoms): 302 to 319 s each on 16 vCPUs (AMD EPYC).", "optB88-vdW single point on a slab in our DFT code, with a search for lower electronic states, 2 runs (72 to 82 atoms): 76 to 112 s each on 16 vCPUs (AMD EPYC).", "RPBE single point on a slab in our DFT code, with a search for lower electronic states, 2 runs (72 to 82 atoms): 53 to 95 s each on 16 vCPUs (AMD EPYC, Intel Xeon).", "searches for saddles and their ends with a learned potential, and not DFT (82 atoms): 39 s on one shared H100.", "rev-vdW-DF2 force constants of an adsorbate by finite differences in our DFT code, 2 runs (82 atoms): 957 to 1,130 s each on 16 vCPUs (AMD EPYC, Intel Xeon)."]}